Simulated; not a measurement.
{"formula": "BaOsF6", "space_group": "R-3", "property": "dielectric response", "method": {"name": "r²SCAN finite displacements for the vibrations and the Born charges, by forces and Berry phases, and HSE06 perturbation theory for the electronic permittivity, at 0 K, in its magnetic order", "program": "dft", "known_error": "In our tests of this method on magnetic insulators in which HSE06 gave a value, most of them with a U, the electronic permittivity was typically 5% from the measured one (12 crystals, whose mean errors reached 10%), and the static one typically 7% (15, many measured at room temperature, whose mean errors reached 21%), but no tested crystal had a moment on a 4d or 5d metal."}, "notes": ["Perturbation theory here doesn't take r²SCAN with spin, so the electronic permittivity is HSE06's, on the same structure.", "The indices and the reflectance, at normal incidence, hold well below the gap and above the vibrations, and the polarisability is by Clausius and Mossotti's relation. A single permittivity is a mean over directions, and the single index and the reflectance follow from the mean electronic permittivity. The principal indices are listed lowest first, and the birefringence is their spread.", "Tensors have x along a and y in the plane of a and b, and a Born tensor is that of the atom at its site's listed position, with a row for each direction of the field.", "The listed frequencies are harmonic, at Γ and transverse, with each degenerate set given once, and a negative one is imaginary. Stability away from Γ wasn't calculated.", "The values leave out spin–orbit coupling.", "The remaining notes are on the crystal's structure and ground state.", "With spin–orbit coupling a gap in r²SCAN is usually too narrow, so it needn't be nearer the real one than the gap without.", "The magnetic orders were compared without spin–orbit coupling, which is strong on Os, and can change which is lowest.", "r²SCAN can choose the wrong magnetic order, or give one to a crystal that really has none."], "caution": "Some of these results are doubtful; see the notes after them.", "values": {"static_permittivity": null, "electronic_permittivity": 2.54, "ionic_permittivity": null, "refractive_index": 1.6, "principal_refractive_indices": [1.58, 1.58, 1.625], "birefringence": 0.045, "reflectance_below_the_gap": 0.053, "electronic_polarisability_Å3_per_formula_unit": 9.31, "static_permittivity_tensor": null, "electronic_permittivity_tensor": [[2.5, 0, 0], [0, 2.5, 0], [0, 0, 2.64]], "born_charges_e": [{"site": "Ba", "mean": 2.89, "tensor": [[2.84, -0.1, 0], [0.1, 2.84, 0], [0, 0, 2.99]]}, {"site": "Os", "mean": 3.73, "tensor": [[3.6, 0.13, 0], [-0.13, 3.6, 0], [0, 0, 3.99]]}, {"site": "F", "mean": -1.1, "tensor": [[-0.58, 0.14, 0.14], [0.15, -1.56, -0.58], [0.12, -0.63, -1.16]]}], "infrared_active_frequencies_cm-1": [91, 103, 217, 217, 249, 265, 524, 536], "permittivity_that_each_adds": null, "other_optical_frequencies_cm-1": [-350, 86, 159, 191, 248, 623], "highest_polar_longitudinal_frequency_cm-1": 616}, "structure": {"cell": {"a": 7.445, "c": 7.173}, "sites": [["Ba", "3a", 0, 0, 0], ["Os", "3b", 0, 0, 0.5], ["F", "18f", 0.0706, 0.2363, 0.6621]], "relaxed_in": "r²SCAN", "starting_structure": "a calculated one from the Open Quantum Materials Database"}, "ground_state": {"method": "r²SCAN", "program": "dft", "energy_above_hull_meV_per_atom": 0, "magnetic_order": "ferromagnetic", "kind_of_order_is_decided_in_this_method": false}, "notes_on_the_results": {"notes": ["The static permittivity is too unsure to count as a result. A vibration at Γ is imaginary, at 350i cm⁻¹, so in r²SCAN the crystal would distort, unless zero-point motion or heat holds it. The ions' response holds only at a minimum. As calculated, the static permittivity would be 7.86 in the plane of a and b and 8.37 along c, with a mean of 8.03.", "The lowest optical vibration's kinetic energy is 100% F, and the highest one's 100% F.", "Where the gap without exact exchange is narrow or closed, as it is here, HSE06's electronic permittivity can be far off.", "The structure's symmetry forbids piezoelectricity.", "For comparison, the crystal was relaxed again and calculated wholly in PBEsol, with a U of 2.5 eV on Os. Its volume there is 0.1% larger. Its gap on the k-mesh is then 1.35 eV. That gives a mean electronic permittivity of 2.78 and a static one of 9.38, with the lowest vibration at 62 cm⁻¹. That relaxation, and any run in PBEsol with phonons or Berry phases, count in this record's times, but not in its values.", "The remaining notes are on the crystal's structure and ground state.", "The magnetic order is undecided, since the lowest states are too close to rank with confidence.", "Without a U, the gap in r²SCAN of a compound with moments on an open d shell can be several times too narrow.", "By the formula's charges, its Os has four 5d electrons, and in an octahedron spin–orbit coupling usually leaves such an ion with no moment (J = 0). So the real crystal may well have no moments on Os, and no order of them. In our tests K₂OsBr₆ and Ba₂YIrO₆ kept their moments even with the coupling, though both are really non-magnetic (Warzanowski et al., doi:10.1103/PhysRevB.108.125120, 2023; and Hammerath et al., arXiv:1707.06027, 2017)."]}, "run_times": {"this_property": ["r²SCAN finite-difference Γ-point phonons with their ground state (8 atoms, 325 k-points, spin-polarised): 4.4 min on 16 vCPUs (AMD EPYC).", "r²SCAN single point with Berry-phase polarisation, 9 runs (8 atoms, 8×8×8 k-mesh, spin-polarised): 8 to 44 s each on 16 vCPUs (AMD EPYC), summing to 4.8 min.", "HSE06 single point (8 atoms, 81 k-points, spin-polarised): 13 s on 16 vCPUs (AMD EPYC).", "HSE06 DFPT permittivity and Born charges with their ground state (8 atoms, 81 k-points, further k-points of its own for the field's response, spin-polarised): 2.3 min on 32 vCPUs (AMD EPYC).", "PBEsol+U single point, 5 runs (8 atoms, spin-polarised): from 5 s (54 k-points, light settings) to 12 s (325 k-points) on 4 vCPUs (AMD EPYC), summing to 36 s.", "PBEsol+U search for the lowest filling of the orbitals, 2 runs (8 atoms, 3×3×3 k-mesh, spin-polarised, light settings): 3 to 24 s each on 4 vCPUs (AMD EPYC).", "PBEsol+U relaxation (8 atoms, 100 k-points, spin-polarised, 7 steps): 11 s on 4 vCPUs (AMD EPYC).", "PBEsol+U single point with band energies, 2 runs (8 atoms, 325 k-points, spin-polarised): 14 s (bands at 45 k-points) and 19 s (bands at 110 k-points) on 4 vCPUs (AMD EPYC).", "PBEsol+U DFPT Γ-point phonons, permittivity and Born charges with their ground state (8 atoms, 250 k-points, further k-points of its own for the field's response, spin-polarised): 90 s on 16 vCPUs (AMD EPYC).", "Together these used 4.2 vCPU-hours."]}}